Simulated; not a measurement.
{"material": "amorphous Cu₇₄Y₂₆", "nominal_atomic_percent": {"Cu": 74.0, "Y": 26.0}, "how_its_cells_were_made": "The learned potential PET-MAD-S 1.6 cooled 6 melts of about 100 atoms (starting temperature 1500 to 1700 K) at 12 to 13 K/ps, with its pressure corrected to DFT's, to 45% of their starting temperature, and then to 300 K in a few ps. VASP, in r²SCAN at one k-point, without spin, then relaxed each glass's atoms and volume at 0 K. So fast a quench leaves more disorder than a real glass has, and the composition may really crystallise or unmix.", "cell": "Number 4 of 6. One cell's values scatter about the glass's.", "atoms_in_the_cell": {"Cu": 74, "Y": 26}, "structure": {"method": "A learned potential's quench, relaxed in r²SCAN by VASP.", "cubic_cell_side_angstrom": 11.812, "positions_angstrom": {"Cu": [[3.69, 3.69, 5.01], [9.19, 9.31, 0.99], [3.83, 8.42, 1.07], [8.75, 5.09, 4.28], [5.5, 8.66, 7.19], [5.51, 8.09, 4.66], [7.32, 10.03, 4.49], [2.0, 5.2, 10.29], [8.85, 11.16, 2.89], [0.58, 6.85, 8.61], [3.41, 9.68, 8.3], [5.87, 1.93, 1.62], [0.28, 6.34, 11.55], [2.47, 11.35, 6.85], [10.49, 0.84, 1.56], [9.85, 10.24, 5.29], [9.1, 8.85, 3.42], [7.72, 1.18, 9.35], [7.68, 6.96, 0.4], [2.54, 1.11, 11.46], [11.54, 2.5, 6.01], [10.55, 10.97, 11.52], [8.45, 1.79, 2.82], [6.8, 2.64, 11.25], [2.46, 2.67, 9.62], [2.09, 10.4, 4.68], [3.35, 10.82, 10.56], [8.05, 0.46, 5.03], [11.48, 8.8, 0.17], [8.96, 10.65, 9.55], [6.43, 5.1, 10.77], [10.06, 4.94, 0.09], [7.2, 6.15, 8.57], [1.04, 5.22, 1.78], [6.41, 0.16, 3.12], [11.39, 4.98, 9.57], [2.93, 6.22, 0.49], [1.32, 4.2, 4.85], [10.43, 0.79, 4.27], [1.19, 10.85, 0.26], [4.04, 1.7, 6.51], [4.79, 4.01, 2.77], [1.63, 6.56, 6.02], [4.19, 5.26, 9.41], [1.56, 1.65, 7.37], [10.74, 7.87, 4.94], [1.14, 1.14, 1.72], [7.66, 10.4, 6.84], [0.22, 6.06, 4.02], [3.55, 9.03, 3.42], [11.52, 2.69, 8.65], [7.73, 6.89, 2.98], [6.51, 0.82, 6.96], [7.98, 2.61, 7.27], [11.24, 9.49, 9.56], [6.07, 5.65, 4.07], [3.55, 0.64, 8.73], [9.22, 2.81, 5.21], [7.55, 9.23, 11.02], [3.0, 7.24, 8.13], [9.78, 9.31, 7.6], [7.78, 4.83, 6.56], [0.16, 11.58, 5.91], [5.3, 6.22, 1.25], [1.4, 7.83, 1.68], [5.04, 0.92, 11.09], [9.28, 2.63, 0.46], [1.29, 8.2, 4.15], [4.33, 1.7, 3.49], [5.33, 10.17, 11.67], [3.35, 8.41, 5.9], [7.56, 8.62, 8.58], [10.03, 1.23, 10.31], [2.36, 3.28, 2.54]], "Y": [[1.77, 1.38, 4.5], [9.63, 7.31, 10.09], [7.78, 0.12, 0.29], [6.45, 2.87, 4.83], [10.38, 6.86, 2.03], [6.43, 9.03, 2.06], [1.99, 8.41, 10.6], [3.23, 6.21, 3.49], [0.32, 3.06, 11.57], [11.66, 10.34, 2.79], [3.62, 11.35, 1.76], [5.02, 5.89, 6.67], [0.79, 0.07, 9.47], [5.48, 2.9, 8.71], [4.87, 10.95, 5.38], [9.76, 0.57, 7.35], [2.02, 4.39, 7.61], [10.93, 3.42, 3.05], [0.69, 9.06, 6.93], [7.48, 4.4, 1.61], [8.05, 7.62, 5.89], [5.33, 7.63, 10.31], [8.81, 3.87, 9.57], [5.92, 10.89, 9.05], [10.69, 5.19, 6.52], [4.01, 3.61, 0.1]]}}, "density": {"method": "The volume that VASP's r²SCAN gave after the learned potential's quench.", "known_error": "Against 31 measured amorphous metals it was 3% high on average, and its root-mean-square error in a change was 9%.", "g_per_cm3": 7.07}, "resistivity": {"method": "Calculated by the Kubo–Greenwood formula, in r²SCAN without spin, by our plane-wave PAW DFT code, at 500 eV on a shifted 3×3×3 mesh. The formula's delta function is broadened to a half-width of 0.1 eV at 1/e of its height. The conductivity is averaged over the axes. The structure is VASP's relaxed one, with no thermal motion, so the temperature enters only by the Fermi function. Spin–orbit coupling, localisation beyond the cell, and a real sample's impurities, voids and surfaces are left out.", "known_error": "It narrowly missed our bar on 93 measured amorphous metals with under 40% of Mn, Fe and Co. It was about 10% low on average, and the root-mean-square error of the logarithm was 26% (32% among films), against 53% for one constant. By a split made afterwards, the 71 that are based on transition metals give 21% against 28%, with 83% of clearly different pairs in the right order, where our bar is 85%. All ten that measure over 300 µΩ cm came out at 0.4 to 0.7 of that. Only one of the 93 held nitrogen, and none was a boride or phosphide of an early transition metal.", "at_300_k_microohm_cm": 118.0, "at_other_broadenings_microohm_cm": {"0.05 eV": 129.0, "0.2 eV": 117.0, "0.4 eV": 120.0}, "notes_on_the_results": {"cautions": ["Among the checked alloys that were calculated at 100 to 200 µΩ cm, one constant did as well as this method (22%), so a small difference from another such alloy may not be real."]}}, "density_of_states": {"method": "Our sums over the same levels, in r²SCAN without spin, by our plane-wave PAW DFT code, each broadened by exp(−x²/s²) with s = 0.15 eV, and counting both spins.", "known_error": "It wasn't checked against measurements. A measured Sommerfeld coefficient is larger than the bare one, by the electrons' coupling to vibrations and spins.", "at_the_fermi_level_per_ev_and_atom": 0.49}, "run_times": ["r²SCAN ground state and Kubo–Greenwood sums in our DFT code (100 atoms): 364 s on 16 vCPUs (AMD EPYC)."]}